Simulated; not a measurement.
{"formula": "MnW3(PO4)6", "space_group": "R3", "property": "infrared spectrum", "method": {"name": "r²SCAN+U (U = 1.7 eV on Mn and 3 eV on W), from the harmonic vibrations at Γ and the Born charges, with those charges from Berry phases, and with the electronic permittivity in HSE06", "program": "dft", "known_error": "In our tests of r²SCAN on 200 measured infrared and Raman lines of 41 crystals, half of the frequencies were within 1.6% and nine in ten within 7%, soft ones worst, but no intensity was compared with a measurement; none of those tests was on a magnet."}, "notes": ["In our tests HSE06's electronic permittivity was 5% below the measured one in MnO, and 7 to 25% below PBEsol+U's in four oxides.", "By symmetry, the optical modes are 33A + 33E, seen in both Raman and infrared spectra.", "Only a few kinds of bond are examined in naming a mode's motion, so it may also stretch others.", "An imaginary frequency means that in r²SCAN+U the crystal would distort along that vibration.", "The lines are at their harmonic, transverse frequencies, and a negative one is imaginary. Stability away from Γ wasn't calculated. Intensities are areas, averaged over directions and for a mole of the formula as it's written. A relative one has the largest as 100. Brackets give the direction of the field that is absorbed. Only the main shares of the kinetic energy are given.", "The values leave out spin–orbit coupling.", "The remaining notes are on the crystal's structure and ground state.", "The gap in r²SCAN+U may be too narrow, but a U on Mo or W can also open a gap in a crystal that is really a metal.", "The magnetic orders were compared without spin–orbit coupling, which is strong on W, and can change which is lowest.", "r²SCAN+U can choose the wrong magnetic order, or give one to a crystal that really has none."], "caution": "The crystal's structure or ground state is in some doubt; see the notes after the results.", "values": {"infrared_active_lines": 66, "strongest_line_cm-1": null, "as_calculated_for_the_unstable_structure": {"strongest_line_cm-1": 938, "its_intensity_km_per_mol": 12647, "total_intensity_km_per_mol": 49433, "highest_polar_longitudinal_frequency_cm-1": 1276, "lines": [{"frequency_cm-1": -475, "symmetry": "E (⊥ c)", "relative_intensity": 1, "raman_active": true, "kinetic_energy": "O 97%", "motion": "stretches W–O"}, {"frequency_cm-1": 41, "symmetry": "E (⊥ c)", "relative_intensity": 4, "raman_active": true, "kinetic_energy": "O 66%, W 29%"}, {"frequency_cm-1": 80, "symmetry": "E (⊥ c)", "relative_intensity": 5, "raman_active": true, "kinetic_energy": "O 80%", "motion": "turns PO₄ groups"}, {"frequency_cm-1": 101, "symmetry": "A (∥ c)", "relative_intensity": 0, "raman_active": true, "kinetic_energy": "O 80%", "motion": "turns PO₄ groups"}, {"frequency_cm-1": 111, "symmetry": "E (⊥ c)", "relative_intensity": 2, "raman_active": true, "kinetic_energy": "O 58%, W 28%"}, {"frequency_cm-1": 113, "symmetry": "A (∥ c)", "relative_intensity": 0, "raman_active": true, "kinetic_energy": "W 55%, O 28%"}, {"frequency_cm-1": 121, "symmetry": "A (∥ c)", "relative_intensity": 0, "raman_active": true, "kinetic_energy": "O 41%, W 30%"}, {"frequency_cm-1": 128, "symmetry": "E (⊥ c)", "relative_intensity": 0, "raman_active": true, "kinetic_energy": "O 61%, W 17%"}, {"frequency_cm-1": 143, "symmetry": "A (∥ c)", "relative_intensity": 0, "raman_active": true, "kinetic_energy": "O 75%", "motion": "turns PO₄ groups"}, {"frequency_cm-1": 145, "symmetry": "E (⊥ c)", "relative_intensity": 1, "raman_active": true, "kinetic_energy": "O 61%, W 22%"}, {"frequency_cm-1": 153, "symmetry": "E (⊥ c)", "relative_intensity": 1, "raman_active": true, "kinetic_energy": "O 43%, Mn 33%"}, {"frequency_cm-1": 162, "symmetry": "A (∥ c)", "relative_intensity": 0, "raman_active": true, "kinetic_energy": "O 75%"}, {"frequency_cm-1": 163, "symmetry": "A (∥ c)", "relative_intensity": 1, "raman_active": true, "kinetic_energy": "O 57%, W 23%, P 19%", "motion": "shifts PO₄ groups"}, {"frequency_cm-1": 186, "symmetry": "E (⊥ c)", "relative_intensity": 7, "raman_active": true, "kinetic_energy": "O 65%, W 16%"}, {"frequency_cm-1": 187, "symmetry": "A (∥ c)", "relative_intensity": 0, "raman_active": true, "kinetic_energy": "O 81%", "motion": "turns PO₄ groups"}, {"frequency_cm-1": 203, "symmetry": "A (∥ c)", "relative_intensity": 0, "raman_active": true, "kinetic_energy": "O 59%, W 34%"}, {"frequency_cm-1": 204, "symmetry": "E (⊥ c)", "relative_intensity": 1, "raman_active": true, "kinetic_energy": "O 77%, W 17%", "motion": "turns PO₄ groups"}, {"frequency_cm-1": 217, "symmetry": "E (⊥ c)", "relative_intensity": 2, "raman_active": true, "kinetic_energy": "O 61%, W 27%"}, {"frequency_cm-1": 234, "symmetry": "A (∥ c)", "relative_intensity": 1, "raman_active": true, "kinetic_energy": "O 78%"}, {"frequency_cm-1": 245, "symmetry": "A (∥ c)", "relative_intensity": 0, "raman_active": true, "kinetic_energy": "O 70%, Mn 23%"}, {"frequency_cm-1": 259, "symmetry": "E (⊥ c)", "relative_intensity": 11, "raman_active": true, "kinetic_energy": "O 74%"}, {"frequency_cm-1": 270, "symmetry": "A (∥ c)", "relative_intensity": 11, "raman_active": true, "kinetic_energy": "O 73%, W 20%"}, {"frequency_cm-1": 278, "symmetry": "E (⊥ c)", "relative_intensity": 6, "raman_active": true, "kinetic_energy": "O 68%, Mn 15%"}, {"frequency_cm-1": 282, "symmetry": "A (∥ c)", "relative_intensity": 0, "raman_active": true, "kinetic_energy": "O 74%"}, {"frequency_cm-1": 291, "symmetry": "E (⊥ c)", "relative_intensity": 0, "raman_active": true, "kinetic_energy": "O 89%", "motion": "turns PO₄ groups"}, {"frequency_cm-1": 310, "symmetry": "A (∥ c)", "relative_intensity": 0, "raman_active": true, "kinetic_energy": "O 77%"}, {"frequency_cm-1": 322, "symmetry": "E (⊥ c)", "relative_intensity": 9, "raman_active": true, "kinetic_energy": "O 76%"}, {"frequency_cm-1": 337, "symmetry": "A (∥ c)", "relative_intensity": 10, "raman_active": true, "kinetic_energy": "O 90%", "motion": "turns PO₄ groups"}, {"frequency_cm-1": 345, "symmetry": "E (⊥ c)", "relative_intensity": 2, "raman_active": true, "kinetic_energy": "O 79%"}, {"frequency_cm-1": 366, "symmetry": "A (∥ c)", "relative_intensity": 1, "raman_active": true, "kinetic_energy": "O 86%"}, {"frequency_cm-1": 368, "symmetry": "E (⊥ c)", "relative_intensity": 16, "raman_active": true, "kinetic_energy": "O 90%", "motion": "bends PO₄ groups"}, {"frequency_cm-1": 390, "symmetry": "E (⊥ c)", "relative_intensity": 0, "raman_active": true, "kinetic_energy": "O 92%", "motion": "bends PO₄ groups"}, {"frequency_cm-1": 407, "symmetry": "E (⊥ c)", "relative_intensity": 0, "raman_active": true, "kinetic_energy": "O 93%", "motion": "bends PO₄ groups"}, {"frequency_cm-1": 410, "symmetry": "A (∥ c)", "relative_intensity": 0, "raman_active": true, "kinetic_energy": "O 96%", "motion": "bends PO₄ groups"}, {"frequency_cm-1": 425, "symmetry": "A (∥ c)", "relative_intensity": 0, "raman_active": true, "kinetic_energy": "O 98%", "motion": "bends PO₄ groups"}, {"frequency_cm-1": 431, "symmetry": "A (∥ c)", "relative_intensity": 0, "raman_active": true, "kinetic_energy": "O 91%", "motion": "bends PO₄ groups"}, {"frequency_cm-1": 432, "symmetry": "E (⊥ c)", "relative_intensity": 0, "raman_active": true, "kinetic_energy": "O 95%", "motion": "bends PO₄ groups"}, {"frequency_cm-1": 464, "symmetry": "A (∥ c)", "relative_intensity": 0, "raman_active": true, "kinetic_energy": "O 91%", "motion": "bends PO₄ groups"}, {"frequency_cm-1": 510, "symmetry": "E (⊥ c)", "relative_intensity": 2, "raman_active": true, "kinetic_energy": "O 64%, P 35%", "motion": "bends PO₄ groups"}, {"frequency_cm-1": 543, "symmetry": "A (∥ c)", "relative_intensity": 0, "raman_active": true, "kinetic_energy": "O 61%, P 36%", "motion": "bends PO₄ groups"}, {"frequency_cm-1": 547, "symmetry": "A (∥ c)", "relative_intensity": 0, "raman_active": true, "kinetic_energy": "O 63%, P 36%", "motion": "bends PO₄ groups"}, {"frequency_cm-1": 554, "symmetry": "E (⊥ c)", "relative_intensity": 2, "raman_active": true, "kinetic_energy": "O 54%, P 44%", "motion": "bends PO₄ groups"}, {"frequency_cm-1": 565, "symmetry": "E (⊥ c)", "relative_intensity": 2, "raman_active": true, "kinetic_energy": "O 64%, P 34%", "motion": "bends PO₄ groups"}, {"frequency_cm-1": 579, "symmetry": "A (∥ c)", "relative_intensity": 0, "raman_active": true, "kinetic_energy": "O 61%, P 36%", "motion": "bends PO₄ groups"}, {"frequency_cm-1": 582, "symmetry": "E (⊥ c)", "relative_intensity": 0, "raman_active": true, "kinetic_energy": "O 58%, P 36%", "motion": "bends PO₄ groups"}, {"frequency_cm-1": 587, "symmetry": "A (∥ c)", "relative_intensity": 0, "raman_active": true, "kinetic_energy": "O 53%, P 45%", "motion": "bends PO₄ groups"}, {"frequency_cm-1": 605, "symmetry": "E (⊥ c)", "relative_intensity": 3, "raman_active": true, "kinetic_energy": "O 52%, P 46%", "motion": "bends PO₄ groups"}, {"frequency_cm-1": 629, "symmetry": "A (∥ c)", "relative_intensity": 5, "raman_active": true, "kinetic_energy": "P 51%, O 49%", "motion": "bends PO₄ groups"}, {"frequency_cm-1": 646, "symmetry": "E (⊥ c)", "relative_intensity": 1, "raman_active": true, "kinetic_energy": "O 53%, P 41%", "motion": "bends PO₄ groups"}, {"frequency_cm-1": 660, "symmetry": "A (∥ c)", "relative_intensity": 0, "raman_active": true, "kinetic_energy": "O 54%, P 40%", "motion": "bends PO₄ groups"}, {"frequency_cm-1": 739, "symmetry": "E (⊥ c)", "relative_intensity": 4, "raman_active": true, "kinetic_energy": "O 67%, P 33%", "motion": "stretches P–O antisymmetrically"}, {"frequency_cm-1": 805, "symmetry": "E (⊥ c)", "relative_intensity": 47, "raman_active": true, "kinetic_energy": "O 72%, P 27%", "motion": "stretches P–O antisymmetrically"}, {"frequency_cm-1": 867, "symmetry": "A (∥ c)", "relative_intensity": 30, "raman_active": true, "kinetic_energy": "O 76%, P 24%", "motion": "stretches P–O antisymmetrically"}, {"frequency_cm-1": 899, "symmetry": "E (⊥ c)", "relative_intensity": 15, "raman_active": true, "kinetic_energy": "O 79%, P 20%", "motion": "stretches P–O antisymmetrically"}, {"frequency_cm-1": 926, "symmetry": "A (∥ c)", "relative_intensity": 42, "raman_active": true, "kinetic_energy": "O 64%, P 36%", "motion": "stretches P–O antisymmetrically"}, {"frequency_cm-1": 938, "symmetry": "E (⊥ c)", "relative_intensity": 100, "raman_active": true, "kinetic_energy": "O 64%, P 35%", "motion": "stretches P–O antisymmetrically"}, {"frequency_cm-1": 1027, "symmetry": "E (⊥ c)", "relative_intensity": 1, "raman_active": true, "kinetic_energy": "O 95%", "motion": "stretches P–O"}, {"frequency_cm-1": 1045, "symmetry": "A (∥ c)", "relative_intensity": 3, "raman_active": true, "kinetic_energy": "O 95%", "motion": "stretches P–O"}, {"frequency_cm-1": 1059, "symmetry": "E (⊥ c)", "relative_intensity": 5, "raman_active": true, "kinetic_energy": "O 96%", "motion": "stretches P–O"}, {"frequency_cm-1": 1109, "symmetry": "A (∥ c)", "relative_intensity": 0, "raman_active": true, "kinetic_energy": "O 99%", "motion": "stretches P–O symmetrically"}, {"frequency_cm-1": 1121, "symmetry": "A (∥ c)", "relative_intensity": 1, "raman_active": true, "kinetic_energy": "O 79%, P 21%", "motion": "stretches P–O antisymmetrically"}, {"frequency_cm-1": 1189, "symmetry": "A (∥ c)", "relative_intensity": 0, "raman_active": true, "kinetic_energy": "O 71%, P 29%", "motion": "stretches P–O antisymmetrically"}, {"frequency_cm-1": 1215, "symmetry": "E (⊥ c)", "relative_intensity": 0, "raman_active": true, "kinetic_energy": "O 62%, P 38%", "motion": "stretches P–O antisymmetrically"}, {"frequency_cm-1": 1235, "symmetry": "E (⊥ c)", "relative_intensity": 19, "raman_active": true, "kinetic_energy": "O 62%, P 38%", "motion": "stretches P–O antisymmetrically"}, {"frequency_cm-1": 1235, "symmetry": "A (∥ c)", "relative_intensity": 6, "raman_active": true, "kinetic_energy": "O 61%, P 39%", "motion": "stretches P–O antisymmetrically"}, {"frequency_cm-1": 1271, "symmetry": "A (∥ c)", "relative_intensity": 1, "raman_active": true, "kinetic_energy": "O 61%, P 39%", "motion": "stretches P–O antisymmetrically"}]}}, "structure": {"cell": {"a": 8.628, "c": 21.889}, "sites": [["Mn", "3a", 0, 0, -0.0012], ["W", "3a", 0, 0, 0.2185], ["W", "3a", 0, 0, 0.5023], ["W", "3a", 0, 0, 0.7174], ["P", "9b", 0.0474, 0.385, 0.7758], ["P", "9b", 0.0548, 0.6731, 0.2778], ["O", "9b", -0.0277, 0.8114, 0.554], ["O", "9b", 0.0511, 0.2091, 0.7673], ["O", "9b", 0.0124, 0.8257, 0.2712], ["O", "9b", 0.0698, 0.227, 0.0568], ["O", "9b", 0.1488, 0.4684, 0.8361], ["O", "9b", 0.1426, 0.4898, 0.1223], ["O", "9b", 0.1754, 0.7401, 0.6127], ["O", "9b", 0.1787, 0.7218, 0.3344]], "relaxed_in": "r²SCAN+U (U = 1.7 eV on Mn and 3 eV on W)", "starting_structure": "a calculated one from the Materials Project"}, "ground_state": {"method": "r²SCAN+U", "program": "dft", "energy_above_hull_meV_per_atom": 16, "magnetic_order": "ferromagnetic", "kind_of_order_is_decided_in_this_method": false}, "notes_on_the_results": {"notes": ["No line or strength counts as a value, since the structure is unstable.", "The Born charges, as means over directions and each element's atoms, are 2.72 for Mn, 7.23 for W, 4.57 for P and −2.16 for O. A line's dipole needn't follow from the mean Born charges, since their principal values run from 2.96 to 6.12 for P and from −5.96 to −0.75 for O.", "The remaining notes are on the crystal's structure and ground state.", "The magnetic order is undecided, since the lowest states are too close to rank with confidence.", "The gap depends on the order: in r²SCAN+U and on the same k-points, another state, with opposed spins and no net moment, has a gap that is 0.12 eV wider."]}, "run_times": {"this_property": ["r²SCAN+U finite-difference Γ-point phonons with their ground state (34 atoms, 4×4×4 k-mesh, spin-polarised): 1.8 h on 16 vCPUs (Intel Xeon).", "r²SCAN+U single point with Berry-phase polarisation, 69 runs (34 atoms, 5×5×5 k-mesh, spin-polarised): 34 s to 4.7 min each on 16 vCPUs, summing to 3.7 h.", "HSE06 single point (34 atoms, 16 k-points, spin-polarised): 4.7 min on 16 vCPUs (Intel Xeon).", "HSE06 DFPT permittivity and Born charges with their ground state (34 atoms, 16 k-points, further k-points of its own for the field's response, spin-polarised): 16 min on 32 vCPUs (Intel Xeon).", "Together these used 98 vCPU-hours."]}}